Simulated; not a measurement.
{"formula": "La3SnN", "space_group": "P6_3/mmc", "property": "orbital make-up of the electronic states", "method": {"name": "r²SCAN+rVV10, with Löwdin's projections of the states", "program": "our DFT code", "known_error": "In our tests on 61 crystals, our DFT code and VASP agreed within 0.05 eV on a centre and 1 point on a share nine times in ten, but another choice of orbitals often changes a share by 10 to 60% of itself, and typically moves a centre by 0.1 eV, or by 0.3 for an early metal's d and 0.7 for a metal's p."}, "notes": ["Our DFT code projects the states on free atoms' orbitals, made orthogonal by Löwdin's method, and our own script averages over energy, so counts and shares are approximate.", "A shell's centre is the mean energy of the middle 80% of its filled states, over all its element's atoms, and its marks are the means around their 10% and 90% points. Its count includes its share of the bonds, so a formally empty shell has one too.", "What a shell has below the lowest energy that is counted, as in the 2s bands of N, O and F, is left out, so its count can be short.", "Energies are from the Fermi level, and states are counted down to −12 eV, or −17 for Sn 5s. A shell may have gaps between its marks, so its centre is a mean and needn't be a level. Weight in a distant band can pull a mark far out, and the centre too.", "Densities of states are of both spins, and are converged to about 5%, except beside narrow peaks and in dips. Those at the Fermi level are averaged over about 0.1 eV, so beside a steep edge they take in its tail.", "The rest of the states lies in shells that aren't named, such as most elements' outer s, or in no orbital, as between the atoms. Most metals' empty p shells aren't projected on, so their neighbours' counts and shares take in part of that weight.", "The d shell of La is wide enough to take in part of the neighbours' states, so its weight in the filled states and at the Fermi level can be too high.", "The f shell of La is empty in the free atom, so its count is mixed in from other states, and its weight in the filled states and at the Fermi level depends much on the projection.", "These states are calculated without spin–orbit coupling, which would split Sn 5p."], "caution": "The crystal's structure or ground state is in some doubt; see the notes after the results.", "values": {"filled_shells": {"La 5d": {"electrons_per_atom": 1.9, "centre_eV": -2.04, "lower_mark_eV": -4.7, "upper_mark_eV": -0.3}, "La 4f": {"electrons_per_atom": 0.2, "centre_eV": -1.96, "lower_mark_eV": -3.7, "upper_mark_eV": -0.2}, "Sn 5s": {"electrons_per_atom": 1.4, "centre_eV": -7.08, "lower_mark_eV": -7.3, "upper_mark_eV": -6.4}, "Sn 5p": {"electrons_per_atom": 3.0, "centre_eV": -1.73, "lower_mark_eV": -2.6, "upper_mark_eV": -1.1}, "N 2p": {"electrons_per_atom": 3.8, "centre_eV": -3.47, "lower_mark_eV": -4.0, "upper_mark_eV": -2.3}}, "states_at_the_fermi_level_per_eV_per_atom": 0.62, "mean_states_per_eV_per_atom_in_ranges_from_the_fermi_level": {"−1.5 to 0 eV": 0.53, "−0.3 to 0 eV": 0.55, "0 to 0.3 eV": 0.65, "0 to 1.5 eV": 0.94}, "shares_at_the_fermi_level_percent": {"La 5d": 81, "La 4f": 8, "Sn 5p": 4, "N 2p": 2, "the rest": 5}, "states_at_the_fermi_level_per_eV_per_atom_of_its_element": {"La 5d": 0.84, "La 4f": 0.078, "Sn 5s": 0.011, "Sn 5p": 0.13, "N 2p": 0.068}}, "structure": {"cell": {"a": 7.119, "c": 6.04}, "sites": [["La", "6h", 0.835, 0.67, 0.25], ["Sn", "2c", "1/3", "2/3", 0.25], ["N", "2a", 0, 0, 0]], "relaxed_in": "r²SCAN+rVV10", "starting_structure": "a calculated one from the Alexandria database"}, "ground_state": {"method": "r²SCAN+rVV10", "program": "our DFT code", "energy_above_hull_meV_per_atom": 35, "magnetic_order": "ferromagnetic", "kind_of_order_is_decided_in_this_method": false}, "notes_on_the_results": {"notes": ["Within 1.5 eV of the Fermi level the density of states, per eV and atom and averaged over about 0.1 eV, is highest (1.32) at the upper end of that range. Within 1.5 eV of the Fermi level it is lowest (0.12) at −0.85 eV.", "The remaining notes are on the crystal's structure and ground state.", "The crystal lies 35 meV per atom above another structure of this formula, one from the Materials Project in space group Pm-3m.", "DFT often gives a metal weak moments that the real one lacks, so this one's may not be real."]}, "run_times": {"this_property": ["Our DFT code, r²SCAN+rVV10 single point with density of states (10 atoms, 6×6×6 k-mesh, 11×11×11 k-mesh for the density of states, spin-polarised): 26 s on 16 vCPUs (AMD EPYC)."]}}